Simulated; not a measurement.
{"formula": "Ni3Ge", "space_group": "Pm-3m", "property": "dilute substitutional solute", "of": {"solute": "Ga"}, "method": {"name": "r²SCAN supercell, relaxed in a fixed cell and corrected for its strain", "program": "dft", "known_error": "In pure non-magnetic metals, plain r²SCAN missed 22 measured heats of solution by 0.13 eV on average and up to 0.5, 32 changes of volume by 0.6 Å³ and up to 3.8, with transition metals' the worst, and 18 bindings with a vacancy by 0.07 eV and up to 0.2, and all three heats at saturation were 0.3 to 0.7 eV too high; no compound was checked."}, "notes": ["One atom of Ga took the place of one of Ge or Ni in a supercell of 64 atoms that repeats every 10.0 Å, and the atoms were relaxed in the fixed cell. Each of two unlike sites was calculated.", "No site between the atoms was calculated. Each relaxation kept its starting symmetry, so a lower form with less would have been missed. Zero-point motion and the entropy of vibrations are left out."], "caution": "The crystal's structure or ground state is in some doubt; see the notes after the results.", "values": {"replaces": "Ge", "heat_of_solution_from_its_element_eV": -1.15, "chemical_potential_of_the_replaced_atom_for_that_heat_from_its_element_eV": -0.98, "heat_of_solution_at_saturation_eV": -0.01, "change_of_volume_Å3_per_solute_atom": 0.2}, "structure": {"cell": {"a": 3.533}, "sites": [["Ni", "3c", 0, 0.5, 0.5], ["Ge", "1a", 0, 0, 0]], "relaxed_in": "r²SCAN", "starting_structure": "a calculated one from the Materials Project"}, "ground_state": {"method": "r²SCAN", "program": "dft", "energy_above_hull_meV_per_atom": 0, "magnetic_order": "none"}, "notes_on_the_results": {"notes": ["Its heat of solution on Ge is −1.15 eV, counted from α-Ga (space group Cmce), so dissolving it gives off heat. That is for the growth of the host that favours the solute most, with a chemical potential, counted from the element at 0 K, of −0.98 eV for Ge, in equilibrium with elemental Ni. It would be −0.07 eV on Ni, in the growth that favours each. So those differences aren't site preferences. In a growth in which the host is poorest in Ge, the Ga prefers the site of Ge to that of Ni by 1.28 eV. In a growth in which the host is poorest in Ni, the Ga prefers the site of Ge to that of Ni by 0.50 eV. At saturation the heat on Ge is −0.01 eV, with chemical potentials, counted from the elements at 0 K, of −0.73 eV for Ga and −0.57 eV for Ge, in equilibrium with solid Ni₁₅GaGe₄ from Alexandria. That heat depends on how stable solid Ni₁₅GaGe₄ really is, for which only a predicted structure was used. With little or no cost even then, it may dissolve far beyond the dilute limit, or form a compound that isn't listed.", "Relaxing moves the nearest atoms: 12 Ni by 0.01 Å outwards on average. By the cell's stress and the host's bulk modulus, each atom of Ga would hardly change the crystal's volume, by 0.2 Å³. The Ga itself has next to no moment. The cell has a net moment of 3.05 μB. The heat is that of this magnetic state, though a real metal may screen such moments, and the functional may overstate them.", "The remaining notes are on the crystal's structure and ground state.", "Learned potentials relaxed some other structures of this formula and put them higher, and DFT didn't calculate them, so one may still be lower."]}, "run_times": {"this_property": ["Choice of a supercell: 2 s on 16 vCPUs (AMD EPYC).", "r²SCAN single point, 3 runs (4 atoms, 3,456 k-points): 6 to 10 s each on 4 vCPUs (AMD EPYC), summing to 23 s.", "r²SCAN single point, 4 runs (64 atoms): from 39 s (3×3×3 k-mesh, spin-polarised) to 2.0 min (6×6×6 k-mesh, spin-polarised) on 16 vCPUs (AMD EPYC), summing to 5.3 min.", "r²SCAN relaxation in a fixed cell, 5 runs (64 atoms, 3×3×3 k-mesh): from 24 s (4 steps) to 37 s (spin-polarised, 2 steps) on 16 vCPUs (AMD EPYC), summing to 2.6 min.", "Together these used 2.1 vCPU-hours.", "Its runs, timed or not, include those on the perfect crystal, but not any shared ones behind its elements' energies and its competing phases."]}}